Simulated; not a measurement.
{"formula": "Nb2Ni3Si", "space_group": "P6_3/mmc", "property": "electric field gradients and quadrupole couplings", "method": {"name": "r²SCAN", "program": "our DFT code", "known_error": "In our tests on 74 crystals, none a known magnet or with a U, 83 quadrupole couplings lay typically 10% from the measured ones, but small ones can be far off, and in four salts with nearly degenerate d orbitals Fe's Mössbauer splittings were mostly 1.6 to 3 times too large."}, "notes": ["The gradients are for atoms at rest. Vzz is the tensor's principal value of largest size. A coupling is the size of eQVzz/h, for the isotope's tabulated quadrupole moment Q (Stone, IAEA, INDC(NDS)-0833, 2021).", "The gradient at Ni is less sure than the known error says. In our repeats of gradients over 0.3 × 10²¹ V/m² that passed our other checks, our DFT code's and VASP's sizes differed by over a quarter at 17 of 48 sites of Ni and 12 of 44 of Ir, against 4% of all others.", "The gradients are those of the magnetic state, whose order, uneven filling of the orbitals or slight distortion can give a site a gradient or an asymmetry that the structure's symmetry forbids. Where it makes a site's atoms differ, the largest is given. An NQR line leaves out the hyperfine field of that order, which would split it.", "The remaining notes are on the crystal's structure and ground state.", "r²SCAN can give a metal moments that are too large, or that the real one lacks, and can choose the wrong order."], "caution": "Some of these results are doubtful; see the notes after them.", "structure": {"cell": {"a": 4.848, "c": 7.624}, "sites": [["Nb", "4f", "1/3", "2/3", 0.0632], ["Ni", "6h", 0.8314, 0.6628, 0.25], ["Si", "2a", 0, 0, 0]], "relaxed_in": "r²SCAN", "starting_structure": "a calculated one from the Materials Project"}, "values": {"sites": {"Nb": {"Vzz_1e21_V_per_m2": -0.53, "asymmetry": 0.0, "Vzz_axis": "along c (towards a neighbouring Nb)", "isotope": "93Nb", "quadrupole_coupling_size_MHz": 4.07, "highest_NQR_line_MHz": 0.679}, "Ni": {"Vzz_1e21_V_per_m2": -0.91, "asymmetry": 0.4, "isotope": "61Ni", "quadrupole_coupling_size_MHz": 3.56, "highest_NQR_line_MHz": 1.83}, "Si": {"Vzz_1e21_V_per_m2": -0.6, "asymmetry": 0.0}}}, "ground_state": {"method": "r²SCAN", "program": "our DFT code", "energy_above_hull_meV_per_atom": 9, "magnetic_order": "ferromagnetic"}, "notes_on_the_results": {"notes": ["By Löwdin's projections, Nb's d orbitals hold 4.40 electrons, and dxy + dx²−y² − (dxz + dyz)/2 − dz² is −0.03, with z along the axis of Vzz. These counts move charge from anions to cations, so they compare only between sites with like neighbours, and to about 0.03 electron. A positive imbalance makes Vzz more positive, but uneven p orbitals, which aren't counted, often outweigh it.", "At Ni and Si, a coarser mesh of k-points may change the gradient by up to a quarter, or by 0.04 × 10²¹ V/m² where it is small."]}, "run_times": {"this_property": ["Our DFT code, r²SCAN single point with electric field gradients, 2 runs (12 atoms, spin-polarised): 25 s (700 k-points) and 39 s (1,521 k-points) on 16 vCPUs (AMD EPYC).", "Our DFT code, r²SCAN single point (12 atoms, 800 k-points, spin-polarised): 28 s on 16 vCPUs (AMD EPYC).", "Together these used 25 vCPU-minutes."]}}